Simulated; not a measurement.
{"formula": "La6Pt2Sn", "space_group": "Immm", "property": "Mössbauer parameters", "of": {"nucleus": "119Sn"}, "method": {"name": "r²SCAN", "program": "dft", "known_error": "In our tests its isomer shifts missed 27 measured ones by 0.12 mm/s on average, and its splittings were typically a quarter off, and too large for tin(II)."}, "notes": ["The parameters are for atoms at rest. Velocities are for the γ ray of 23.87 keV. The splitting has the sign of eQVzz, for the excited level's tabulated quadrupole moment Q of −132 mb (Stone, IAEA, INDC(NDS)-0833, 2021). A site's number counts its element's sites in the structure's order.", "The isomer shift is against CaSnO₃ or SnO₂, from the density at the nucleus by a straight line that is fitted to the measured shifts of 27 sites. How well it ranks similar crystals hasn't been tested.", "Spin–orbit coupling is left out, which can move the gradients at and beside Pt and Sn. In our tests it moved some heavy elements' by next to nothing, and Bi's in Bi₂Se₃ by over half."], "caution": "The crystal's structure or ground state is in some doubt; see the notes after the results.", "values": {"sites": {"Sn1": {"isomer_shift_mm_per_s": 1.86, "quadrupole_splitting_mm_per_s": 0.82, "Vzz_1e21_V_per_m2": -9.02, "asymmetry": 0.8, "Vzz_axis": "along a"}, "Sn2": {"isomer_shift_mm_per_s": 2.01, "quadrupole_splitting_mm_per_s": 0.26, "Vzz_1e21_V_per_m2": -3.0, "asymmetry": 0.49, "Vzz_axis": "along b"}}, "mean_isomer_shift_mm_per_s": 1.93}, "structure": {"cell": {"a": 9.626, "b": 10.706, "c": 11.034}, "sites": [["La", "8l", 0, 0.2983, 0.2233], ["La", "8m", 0.1947, 0, 0.1706], ["La", "8n", 0.2939, 0.322, 0], ["Pt", "4g", 0, 0.1485, 0], ["Pt", "4i", 0, 0, 0.3675], ["Sn", "2b", 0, 0.5, 0.5], ["Sn", "2d", 0.5, 0, 0.5]], "relaxed_in": "r²SCAN", "starting_structure": "a guess, made by putting other elements into a known structure and scaling its cell"}, "ground_state": {"method": "r²SCAN", "program": "dft", "energy_above_hull_meV_per_atom": 85, "magnetic_order": "none"}, "notes_on_the_results": {"notes": ["By Löwdin's projections, Sn1's valence shell holds 1.46 s and 3.19 p electrons, of which the p orbital along the axis of Vzz holds 1.09 electrons, and the two across it 1.05 each on average; Sn2's valence shell holds 1.40 s and 3.03 p electrons, of which the p orbital along the axis of Vzz holds 0.98 electrons, and the two across it 1.03 each on average. These counts move charge from anions to cations, so they compare only between sites with like neighbours, and to about 0.03 electron. In our tests an imbalance of under 0.2 electron followed the gradient poorly. In a few test crystals an s electron was worth about +3.6 mm/s of shift, and a p electron −0.4.", "The remaining notes are on the crystal's structure and ground state.", "Started from a learned potential's guess instead, DFT relaxes the crystal into another form, with space group Immm and 31.70 Å³ per atom, which is 3 meV per atom lower."]}, "run_times": {"this_property": ["r²SCAN single point with electric field gradients, 2 runs (18 atoms): 15 s (192 k-points) and 37 s (7×7×7 k-mesh) on 16 vCPUs.", "r²SCAN single point (18 atoms, 192 k-points): 42 s on 16 vCPUs (Intel Xeon).", "Together these used 25 vCPU-minutes."]}}